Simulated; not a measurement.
{"formula": "CaNi2O3(O2)", "space_group": "Pmmn", "property": "a calculation that gave no result", "of": {"calculation": "the electrons' response", "settings": {"functional": "hse06"}}, "method": {"name": "the electrons' response in HSE06, for the crystal as relaxed in r²SCAN+U (U = 2.4 eV on Ni)", "program": "dft"}, "notes": ["The remaining notes are on the crystal's structure and ground state.", "In our tests on oxides, the gap in r²SCAN with a U missed measured ones by 0.5 eV on average, and was about as often too wide as too narrow.", "r²SCAN+U can choose the wrong magnetic order, or give one to a crystal that really has none.", "With a U, an order of the d orbitals can distort a crystal far more than it really does."], "structure": {"origin_choice": 2, "cell": {"a": 3.633, "b": 10.411, "c": 5.434}, "sites": [["Ca", "2a", 0.25, 0.25, 0.0583], ["Ni", "4e", 0.25, 0.6002, 0.5134], ["O", "2b", 0.25, 0.75, 0.6811], ["O", "4e", 0.25, 0.068, 0.3955], ["O", "4e", 0.25, 0.6792, 0.1881]], "relaxed_in": "r²SCAN+U (U = 2.4 eV on Ni)", "starting_structure": "a calculated one from the Alexandria database"}, "ground_state": {"method": "r²SCAN+U", "program": "dft", "energy_above_hull_meV_per_atom": 124, "magnetic_order": "antiferromagnetic"}, "notes_on_the_results": {"notes": ["It was stopped before it finished.", "The remaining notes are on the crystal's structure and ground state.", "The crystal's relaxation began in space group Cmcm with 16 atoms in the primitive cell, and didn't keep that symmetry."]}, "run_times": {"this_calculation": ["HSE06 single point (32 atoms, 24 k-points, spin-polarised): 56 min on 16 vCPUs (AMD EPYC).", "HSE06 DFPT permittivity and Born charges with their ground state, unfinished (32 atoms, 24 k-points, spin-polarised): 10 h on 32 vCPUs (AMD EPYC).", "Together these used 335 vCPU-hours."]}}